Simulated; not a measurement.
{"material": "amorphous Sb₂₇Se₇₃", "family": "infrared chalcogenide glasses", "design": {"base": "Se", "second": "Sb", "second_percent": 27, "third": null, "third_percent": 0, "fourth": null, "fourth_percent": 0}, "nominal_atomic_percent": {"Sb": 27.0, "Se": 73.0}, "method": "One cell of this glass, which learned potentials quenched from the melt and DFT then relaxed. One cell's values scatter about the glass's. The melts were cooled under a load, which was chosen to bring six trial glasses near their measured densities. So fast a quench leaves more disorder than a real glass has, and the composition may really crystallise or unmix. VASP then calculated the cells in r²SCAN+rVV10 at one k-point, without spin. A learned potential proposes how the ions follow a strain or a field, and directions in which it slides are pinned. That can leave one cell's modulus a fifth too high. The moduli are Voigt's averages, an upper bound. Neighbours are counted within 0.4 Å of the sum of their covalent radii but not across four-membered rings, and their means are over the atoms. The mean bond length averages each kind of bond's median. The formation energy is from the elements' crystals and molecules, with no correction. The electrons' responses are plain r²SCAN's. The spectrum is of independent electrons on a finer mesh, with the empty bands raised by HSE06's shift. Tauc's line is fitted where α is 100,000 to 400,000 per cm. The index is at 1550 nm, from that spectrum alone. The index leaves out the defects' absorption, below the Tauc gap or under 0.25 eV in r²SCAN. A nearly gapless cell's index can be a fifth from the others'.", "check_against_measurements": {"summary": "Against measurements on chalcogenide films and glasses, this method's mean error, and its root-mean-square error in a change, were: density 3% low and 4% (32 cases, and 1 with no value); Young's modulus 14% low and 20% (32 cases); index 7% high and 11% (18 cases); dielectric constant κ 4% high and 24% (8 cases, and 2 with no value); Tauc gap 22% low and 29% (27 cases). Over amorphous materials of all sorts, they were 1% high and 2% for 50 bond lengths, and 1% high and 13% for 53 coordination numbers. Between like materials the Tauc gap did no better than predicting no change. There were too few cases to judge dielectric constant κ. No formation energy or thermal conductivity was compared.", "properties": {"density": {"bar": "met", "least_change_taken_as_resolved": "10%"}, "Young's modulus": {"bar": "missed, with an error in a change of 20%, against a bar of 13% and 44% for predicting no change", "least_change_taken_as_resolved": "22%"}, "refractive index": {"bar": "missed, with an error in a change of 11%, against a bar of 3.5% and 22% for predicting no change", "least_change_taken_as_resolved": "13%"}, "mean bond length": {"bar": "missed, with an error in a change of 2.7% among films, against a bar of 2% and 22% for predicting no change", "least_change_taken_as_resolved": "4%"}, "mean coordination number": {"bar": "missed, with an error in a change of 13% (15% among films), against a bar of 10% and 69% for predicting no change", "least_change_taken_as_resolved": "17%"}}, "failed": {"Tauc gap, between like materials": "an error in a change of 29%, against a bar of 9% and 24% for predicting no change"}}, "atoms_in_the_cell": {"Sb": 28, "Se": 75}, "density_g_per_cm3": 4.9, "youngs_modulus_gpa": 17.682, "mean_bond_length_angstrom": 2.56, "formation_energy_ev_per_atom": -0.079, "bulk_modulus_gpa": 14.267, "shear_modulus_gpa": 6.835, "failures": [], "structure_from_the_learned_potential": {"cubic_cell_side_angstrom": 14.39, "positions_angstrom": {"Sb": [[2.69, 10.538, 9.209], [9.044, 5.96, 4.485], [11.852, 14.337, 5.282], [10.104, 4.183, 7.843], [12.681, 6.978, 8.41], [8.757, 4.978, 12.621], [4.462, 6.026, 12.259], [11.803, 1.657, 9.109], [8.834, 1.96, 4.508], [13.107, 4.771, 0.999], [6.469, 12.029, 13.442], [6.414, 8.581, 0.799], [10.452, 12.243, 8.305], [7.765, 9.501, 5.37], [8.367, 13.819, 1.632], [3.04, 0.116, 11.188], [6.479, 11.439, 8.566], [12.834, 9.512, 11.534], [5.197, 6.908, 4.07], [10.407, 12.809, 12.183], [5.5, 1.211, 2.306], [12.948, 8.85, 2.119], [1.056, 3.174, 12.843], [7.302, 7.409, 9.703], [1.874, 5.466, 3.959], [0.756, 6.758, 11.553], [2.623, 4.858, 7.44], [6.323, 4.768, 1.371]], "Se": [[1.319, 11.006, 6.907], [6.784, 7.371, 12.3], [8.715, 9.9, 7.872], [4.847, 12.578, 3.181], [8.768, 13.768, 6.82], [4.638, 13.526, 0.106], [9.97, 6.58, 6.907], [9.804, 8.331, 3.8], [14.034, 2.817, 2.985], [13.667, 3.217, 8.535], [13.334, 6.419, 3.006], [2.984, 12.466, 12.759], [4.726, 10.056, 14.046], [8.067, 4.796, 10.068], [9.51, 5.223, 1.294], [12.13, 2.982, 12.239], [9.231, 9.154, 12.822], [1.22, 11.506, 11.075], [9.237, 13.838, 10.018], [14.189, 13.713, 4.359], [11.774, 1.028, 0.632], [1.411, 12.255, 1.679], [3.283, 14.334, 3.224], [2.851, 7.819, 4.593], [0.468, 5.382, 6.128], [8.171, 0.001, 13.556], [3.892, 4.263, 5.26], [5.699, 12.82, 5.377], [6.609, 3.681, 13.367], [8.808, 12.439, 4.873], [0.436, 8.884, 0.32], [12.763, 0.852, 11.422], [0.75, 1.198, 5.355], [12.682, 13.937, 7.797], [5.741, 9.343, 3.205], [1.173, 5.198, 0.135], [8.099, 11.264, 0.999], [2.608, 1.814, 8.135], [6.203, 1.287, 4.799], [7.985, 3.397, 6.566], [4.496, 6.685, 0.666], [8.724, 10.974, 11.34], [2.904, 8.125, 11.996], [9.824, 2.549, 12.648], [5.249, 10.603, 6.337], [12.063, 6.481, 13.466], [4.177, 3.421, 1.937], [2.047, 10.415, 2.882], [12.043, 3.444, 6.15], [14.239, 11.122, 0.12], [6.665, 7.24, 6.205], [10.866, 3.936, 4.051], [13.501, 10.683, 7.53], [11.103, 8.088, 10.198], [5.151, 5.909, 9.342], [5.506, 9.644, 10.07], [11.009, 13.736, 2.126], [8.196, 2.609, 2.051], [11.235, 10.141, 13.613], [1.946, 4.579, 10.787], [0.557, 7.936, 9.232], [3.212, 1.907, 13.261], [0.08, 9.839, 4.042], [4.998, 1.974, 7.84], [12.507, 8.811, 6.535], [13.879, 0.247, 0.185], [11.13, 11.819, 4.976], [3.883, 12.789, 8.834], [0.975, 1.757, 1.48], [10.449, 7.261, 0.598], [2.015, 14.247, 7.02], [5.647, 0.26, 11.128], [5.656, 2.338, 10.052], [3.652, 7.213, 8.042], [12.411, 11.91, 10.568]]}}, "structure_relaxed_by_dft": {"cubic_cell_side_angstrom": 14.679, "positions_angstrom": {"Sb": [[2.793, 10.941, 9.533], [9.127, 6.079, 4.611], [12.359, 14.59, 5.508], [10.363, 4.536, 7.949], [12.886, 7.211, 8.846], [8.952, 5.021, 12.941], [4.651, 6.208, 12.661], [11.861, 1.698, 9.069], [9.207, 2.147, 4.732], [13.511, 5.106, 0.931], [7.019, 12.311, 14.298], [7.265, 8.971, 1.118], [10.417, 12.256, 8.403], [7.757, 9.569, 5.23], [8.765, 14.612, 1.993], [2.973, 0.149, 11.612], [6.543, 11.696, 8.679], [12.913, 9.674, 11.941], [5.25, 6.855, 4.132], [10.712, 13.241, 12.192], [5.603, 1.294, 2.469], [13.248, 9.178, 2.235], [1.013, 3.294, 13.081], [7.409, 6.888, 9.76], [1.886, 5.529, 4.025], [0.885, 6.913, 11.953], [2.571, 4.834, 7.537], [6.478, 4.915, 1.347]], "Se": [[1.729, 10.409, 7.128], [6.893, 7.598, 12.217], [8.647, 10.191, 8.514], [4.937, 12.898, 3.318], [8.919, 13.83, 6.87], [4.94, 13.862, 14.47], [10.232, 6.897, 6.826], [9.681, 8.425, 3.595], [14.139, 2.649, 2.991], [13.686, 3.374, 8.791], [13.751, 6.692, 2.982], [3.323, 12.687, 13.082], [5.51, 10.164, 14.316], [8.16, 4.508, 10.358], [9.935, 5.205, 1.082], [12.151, 2.797, 12.529], [9.241, 9.485, 13.099], [1.272, 11.423, 11.399], [9.351, 13.999, 10.08], [0.14, 14.224, 4.702], [12.049, 1.033, 0.45], [1.479, 12.548, 1.629], [3.448, 0.038, 3.324], [2.927, 7.894, 4.386], [0.491, 5.584, 6.204], [8.393, 14.649, 14.134], [3.983, 4.433, 5.338], [6.027, 13.14, 5.382], [6.75, 3.828, 13.655], [9.343, 12.603, 4.869], [0.273, 9.299, 0.289], [12.718, 0.772, 11.453], [0.542, 1.849, 4.991], [12.98, 14.251, 8.028], [5.852, 9.457, 3.318], [1.339, 5.268, 0.098], [8.446, 11.381, 1.552], [2.138, 1.369, 7.84], [6.537, 1.395, 4.907], [8.251, 3.643, 6.691], [4.921, 6.918, 0.599], [8.377, 11.447, 12.059], [3.061, 8.279, 12.31], [9.817, 2.507, 12.854], [5.398, 10.964, 6.409], [12.526, 6.662, 13.717], [4.36, 3.541, 1.987], [2.062, 10.651, 2.772], [12.223, 3.633, 6.316], [14.386, 11.564, 0.193], [6.646, 7.401, 6.26], [11.075, 4.169, 4.162], [14.182, 10.911, 7.694], [11.23, 8.183, 10.628], [5.074, 5.725, 9.545], [5.11, 9.917, 10.045], [11.333, 14.234, 2.234], [8.643, 2.573, 2.118], [11.279, 10.354, 13.944], [1.991, 4.718, 11.09], [0.501, 8.065, 9.633], [3.175, 1.968, 13.558], [0.176, 10.238, 4.114], [4.513, 1.703, 7.657], [12.802, 9.133, 7.02], [14.168, 0.204, 0.137], [11.644, 12.063, 5.175], [3.735, 13.25, 8.898], [0.897, 1.842, 1.336], [10.728, 7.335, 0.466], [2.073, 13.754, 7.239], [5.536, 0.416, 11.172], [5.181, 2.305, 9.82], [3.597, 7.108, 8.307], [12.473, 11.979, 10.728]]}}, "run_times": ["melt and quench on a learned NEP in LAMMPS, and an anneal on PET-MAD-S 1.6, 6 runs (97 to 103 atoms): 683 to 880 s each on 4 vCPUs (Intel Xeon).", "r²SCAN+rVV10 relaxation in VASP, 6 runs (97 to 103 atoms): 766 to 1,634 s each on 16 vCPUs (AMD EPYC, Intel Xeon).", "a step, with no result, 4 runs: 73 to 148 s each on 16 vCPUs (AMD EPYC, Intel Xeon).", "r²SCAN+rVV10 elastic constants in VASP, 6 runs (97 to 103 atoms): 777 to 1,485 s each on 16 vCPUs (AMD EPYC, Intel Xeon).", "HSE06 levels in VASP, 4 runs (97 to 103 atoms): 166 to 313 s each on 16 vCPUs (AMD EPYC, Intel Xeon).", "r²SCAN optical spectrum in VASP, 4 runs (97 to 103 atoms): 617 to 1,154 s each on 16 vCPUs (AMD EPYC, Intel Xeon)."]}